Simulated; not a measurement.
{"formula": "La2Ni4AuAs3", "space_group": "P-4m2", "property": "optical response and colour of a metal", "method": {"name": "r²SCAN", "program": "dft", "known_error": "In our tests on 21 metals, its reflectance near 633 nm missed the measured one by 4 percentage points in the median, but by 19 to 28 in copper, TiN and AuAl₂, and in an earlier test by 38 in VN."}, "notes": ["The spectrum is that of independent particles, without local fields or spin–orbit coupling. The free electrons' damping isn't calculated, but taken as 0.1 eV. The transitions between bands are smeared by 0.1 eV, and their lifetimes, which would smooth peaks and dips, are left out.", "A reflectance is a flat surface's at normal incidence, and the colour is that of its mirror reflection in daylight. They and ε are means over polarisations. The film is free-standing and has that mean ε, and the sunlight is AM1.5G. The sphere is far smaller than the wavelength, and a value for a range is a mean over photon energy.", "r²SCAN misplaces the f levels of La, so the transitions from or to them are unreliable.", "The lowest plasmon is taken as the first energy at which ε₁ rises through zero with an ε₂ under 2, or under 5 if that zero is sharp. The strongest peak of energy loss can lie far higher. Over 8 eV ε₁ often grazes zero, so the plasmon can be many eV wide, and another zero could have counted. Its energy hasn't been tested against measurement."], "structure": {"cell": {"a": 4.253, "c": 9.603}, "sites": [["La", "2g", 0, 0.5, 0.2409], ["Ni", "1a", 0, 0, 0], ["Ni", "1b", 0.5, 0.5, 0], ["Ni", "2g", 0, 0.5, 0.6302], ["Au", "1c", 0.5, 0.5, 0.5], ["As", "1d", 0, 0, 0.5], ["As", "2g", 0, 0.5, 0.8748]], "relaxed_in": "r²SCAN", "starting_structure": "a calculated one from the Alexandria database"}, "values": {"unscreened_plasma_energy_of_free_electrons_eV": 3.27, "least_unscreened_plasma_energy_over_polarisations_eV": 1.83, "polarisation_of_plasmon_and_onset": "across c", "lowest_plasmon_eV": 14.1, "interband_onset_eV": null, "reflectance_percent": {"450 nm": 43, "550 nm": 46, "633 nm": 47, "650 nm": 47}, "permittivity_at_633_nm": {"ε1": 1.6, "ε2": 15}, "interband_ε2": {"0.5 eV": 60, "0.75 eV": 26, "1 eV": 25, "1.25 eV": 26, "1.5 eV": 20, "2 eV": 15, "3 eV": 9.7, "5 eV": 7.9}, "colour_CIELAB": {"L*": 74, "a*": -1, "b*": 3, "C*": 3}, "sunlight_absorbed_by_an_opaque_piece_percent": 48, "daylight_through_a_10_nm_film_percent": 30, "width_of_hyperbolic_range_eV": 0.0, "absorption_of_a_small_sphere_in_water_um2_per_um3": {"400 to 700 nm": 18, "700 to 1350 nm": 6.6}, "mean_interband_ε2_from_800_to_2500_nm": 27}, "ground_state": {"method": "r²SCAN", "program": "dft", "energy_above_hull_meV_per_atom": 52, "magnetic_order": "none"}, "notes_on_the_results": {"notes": ["The free electrons' plasma energy is 3.27 eV (3.8 across c and 1.8 along c). The plasmon is given for light polarised across c, where the crystal conducts best. That polarisation's ε₁ first rises through zero at 0.84 eV, but with an ε₂ of 24 that is too damped to count as a plasmon. The lowest zero that is sharp, or has little loss, is the plasmon at 14.10 eV.", "Up to 8 eV, the mean ε₂ of the transitions between bands has local peaks of 11 at 4.0 eV and 9.4 at 6.0 eV. For light polarised across c, the ε₂ of the transitions between bands is already over 1 at 0.3 eV, the lowest energy that is looked at, so no onset is given. A clear window, in which it stays under 1 just above the plasmon, is looked for only where the plasmon lies under 5 eV.", "At 633 nm, by axis, ε is 1.3 + 18i across c and 2.3 + 10i along c. Depending on the polarisation, it reflects 51% across c and 39% along c, a contrast of 12 points.", "The absorption of a small sphere of it in water has no strong, clear peak between 0.5 and 5 eV, but rises to 54 μm² per μm³ by 5 eV. The sphere's plasmon needs ε₁ near −3.5 and a small ε₂.", "From 0.84 eV to 1.82 eV, ε₁ is negative for one polarisation and positive for another, and that is the widest of several such stretches. But to count as hyperbolic it has to be larger in size than ε₂ in both, and no such range is 0.05 eV wide. Within that stretch it comes nearest at 1.31 eV, where ε is 3.5 + 26i across c and −3.6 + 25i along c."]}, "run_times": {"this_property": ["r²SCAN single point with independent-particle optics (10 atoms, 384 k-points, 192-point k-mesh for the optics, 177 bands, k·p interpolation between the k-points): 2.3 min on 4 vCPUs (AMD EPYC)."]}}